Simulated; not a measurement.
{"series": "Ions by the loss of NiPr2 from Al(NiPr2)X, in the gas", "what_changes": "the ligand X", "about": "These values are gathered from the members' own records, and the series may have further members that aren't given here. A pair of members is compared in the methods that have both. The methods disagree on it if two put it in opposite orders, each by more than any stated margin, and it's otherwise too close to tell if one is within that margin. Signs are counted likewise. A percentage is null where the mean size is within the margin. Agreement between methods doesn't show that they're right.", "quantities": [{"quantity": "the threshold at 0 K of dissociative attachment, with the electron on what is lost, in eV", "methods_and_checks": ["A threshold is the least energy that an electron has to bring for the parts at rest, with no barrier or resonance calculated, and a negative one means that the step gives out energy. Single points in PySCF, in a triple-zeta basis with diffuse functions (quadruple zeta for CCSD(T)), on ωB97X-D3(BJ) structures, with a shared spin–orbit shift and, unless the value is vertical, zero-point energy. A member may never have been made. Each ion has the lowest form that any start reached. Other isomers weren't searched for, and may lie lower. Thresholds of attachment aren't checked against measurements."], "members": [{"member": "e⁻ + AlH(NiPr2) → AlH + NiPr2⁻ (X = H)", "ωB97M-V": 1.5, "PBE0-D3(BJ)": 1.83, "r²SCAN-D4": 1.89, "B2GP-PLYP-D3(BJ)": 1.75, "CCSD(T)": 1.61}, {"member": "e⁻ + AlMe(NiPr2) → AlMe + NiPr2⁻ (X = Me)", "ωB97M-V": 1.41, "PBE0-D3(BJ)": 1.71, "r²SCAN-D4": 1.76, "B2GP-PLYP-D3(BJ)": 1.63, "CCSD(T)": 1.5}, {"member": "e⁻ + AlCl(NiPr2) → AlCl + NiPr2⁻ (X = Cl)", "ωB97M-V": 0.91, "PBE0-D3(BJ)": 1.24, "r²SCAN-D4": 1.29, "B2GP-PLYP-D3(BJ)": 1.17, "CCSD(T)": 1.04}], "agreement": {"margin": 0.05, "all methods": {"on_each_member's_sign": {"agree": 3, "disagree": 0}, "on_each_pair's_order": {"agree": 3, "disagree": 0}}, "PBE0-D3(BJ) against ωB97M-V": {"on_each_member's_sign": {"agree": 3, "disagree": 0}, "on_each_pair's_order": {"agree": 3, "disagree": 0}, "mean_difference": 0.32, "mean_absolute_difference_as_percent_of_the_mean_size": 25.1, "mean_absolute_difference_in_changes_between_members_as_percent_of_their_mean_size": 5.1}, "r²SCAN-D4 against ωB97M-V": {"on_each_member's_sign": {"agree": 3, "disagree": 0}, "on_each_pair's_order": {"agree": 3, "disagree": 0}, "mean_difference": 0.373, "mean_absolute_difference_as_percent_of_the_mean_size": 29.3, "mean_absolute_difference_in_changes_between_members_as_percent_of_their_mean_size": 6.8}, "B2GP-PLYP-D3(BJ) against ωB97M-V": {"on_each_member's_sign": {"agree": 3, "disagree": 0}, "on_each_pair's_order": {"agree": 3, "disagree": 0}, "mean_difference": 0.243, "mean_absolute_difference_as_percent_of_the_mean_size": 19.1, "mean_absolute_difference_in_changes_between_members_as_percent_of_their_mean_size": 6.8}, "CCSD(T) against ωB97M-V": {"on_each_member's_sign": {"agree": 3, "disagree": 0}, "on_each_pair's_order": {"agree": 3, "disagree": 0}, "mean_difference": 0.11, "mean_absolute_difference_as_percent_of_the_mean_size": 8.6, "mean_absolute_difference_in_changes_between_members_as_percent_of_their_mean_size": 6.8}}}, {"quantity": "the threshold at 0 K of dissociative ionisation, in eV", "methods_and_checks": ["A threshold is the least energy that an electron has to bring for the parts at rest, with no barrier or resonance calculated, and a negative one means that the step gives out energy. Single points in PySCF, in a triple-zeta basis with diffuse functions (quadruple zeta for CCSD(T)), on ωB97X-D3(BJ) structures, with a shared spin–orbit shift and, unless the value is vertical, zero-point energy. A member may never have been made. Each ion has the lowest form that any start reached. Other isomers weren't searched for, and may lie lower. The check that follows covers only the members that are marked as within it. On 16 measured thresholds of dissociative ionisation (of halomethanes, three hydrides and three carbonyls), ωB97M-V is off by a mean of 0.25 eV (2.1%), which passes the limit of 3% that was set beforehand, as do its trends."], "members": [{"member": "e⁻ + AlH(NiPr2) → AlH⁺ + NiPr2 + 2 e⁻ (X = H)", "ωB97M-V": 10.44, "PBE0-D3(BJ)": 10.59, "r²SCAN-D4": 10.56, "B2GP-PLYP-D3(BJ)": 10.59, "CCSD(T)": 10.71}, {"member": "e⁻ + AlMe(NiPr2) → AlMe⁺ + NiPr2 + 2 e⁻ (X = Me)", "ωB97M-V": 9.88, "PBE0-D3(BJ)": 9.99, "r²SCAN-D4": 9.97, "B2GP-PLYP-D3(BJ)": 10.04, "CCSD(T)": 10.17}, {"member": "e⁻ + AlCl(NiPr2) → AlCl⁺ + NiPr2 + 2 e⁻ (X = Cl)", "ωB97M-V": 10.93, "PBE0-D3(BJ)": 11.0, "r²SCAN-D4": 10.92, "B2GP-PLYP-D3(BJ)": 11.04, "CCSD(T)": 11.11}], "agreement": {"margin": 0.05, "all methods": {"on_each_member's_sign": {"agree": 3, "disagree": 0}, "on_each_pair's_order": {"agree": 3, "disagree": 0}}, "PBE0-D3(BJ) against ωB97M-V": {"on_each_member's_sign": {"agree": 3, "disagree": 0}, "on_each_pair's_order": {"agree": 3, "disagree": 0}, "mean_difference": 0.11, "mean_absolute_difference_as_percent_of_the_mean_size": 1.1, "mean_absolute_difference_in_changes_between_members_as_percent_of_their_mean_size": 7.6}, "r²SCAN-D4 against ωB97M-V": {"on_each_member's_sign": {"agree": 3, "disagree": 0}, "on_each_pair's_order": {"agree": 3, "disagree": 0}, "mean_difference": 0.0667, "mean_absolute_difference_as_percent_of_the_mean_size": 0.7, "mean_absolute_difference_in_changes_between_members_as_percent_of_their_mean_size": 12.4}, "B2GP-PLYP-D3(BJ) against ωB97M-V": {"on_each_member's_sign": {"agree": 3, "disagree": 0}, "on_each_pair's_order": {"agree": 3, "disagree": 0}, "mean_difference": 0.14, "mean_absolute_difference_as_percent_of_the_mean_size": 1.3, "mean_absolute_difference_in_changes_between_members_as_percent_of_their_mean_size": 4.8}, "CCSD(T) against ωB97M-V": {"on_each_member's_sign": {"agree": 3, "disagree": 0}, "on_each_pair's_order": {"agree": 3, "disagree": 0}, "mean_difference": 0.247, "mean_absolute_difference_as_percent_of_the_mean_size": 2.4, "mean_absolute_difference_in_changes_between_members_as_percent_of_their_mean_size": 10.5}}}, {"quantity": "the threshold at 0 K of dissociative attachment, with the electron on what remains, in eV", "methods_and_checks": ["A threshold is the least energy that an electron has to bring for the parts at rest, with no barrier or resonance calculated, and a negative one means that the step gives out energy. Single points in PySCF, in a triple-zeta basis with diffuse functions (quadruple zeta for CCSD(T)), on ωB97X-D3(BJ) structures, with a shared spin–orbit shift and, unless the value is vertical, zero-point energy. A member may never have been made. Each ion has the lowest form that any start reached. Other isomers weren't searched for, and may lie lower. Thresholds of attachment aren't checked against measurements."], "members": [{"member": "e⁻ + AlH(NiPr2) → AlH⁻ + NiPr2 (X = H)", "ωB97M-V": 2.19, "PBE0-D3(BJ)": 2.13, "r²SCAN-D4": 2.12, "B2GP-PLYP-D3(BJ)": 2.37, "CCSD(T)": 2.22}, {"member": "e⁻ + AlCl(NiPr2) → AlCl⁻ + NiPr2 (X = Cl)", "ωB97M-V": 1.63, "PBE0-D3(BJ)": 1.6, "r²SCAN-D4": 1.63, "B2GP-PLYP-D3(BJ)": 1.81, "CCSD(T)": 1.72}], "agreement": {"margin": 0.05, "all methods": {"on_each_member's_sign": {"agree": 2, "disagree": 0}, "on_each_pair's_order": {"agree": 1, "disagree": 0}}, "PBE0-D3(BJ) against ωB97M-V": {"on_each_member's_sign": {"agree": 2, "disagree": 0}, "on_each_pair's_order": {"agree": 1, "disagree": 0}, "mean_difference": -0.045, "mean_absolute_difference_as_percent_of_the_mean_size": 2.4, "mean_absolute_difference_in_changes_between_members_as_percent_of_their_mean_size": 5.4}, "r²SCAN-D4 against ωB97M-V": {"on_each_member's_sign": {"agree": 2, "disagree": 0}, "on_each_pair's_order": {"agree": 1, "disagree": 0}, "mean_difference": -0.035, "mean_absolute_difference_as_percent_of_the_mean_size": 1.8, "mean_absolute_difference_in_changes_between_members_as_percent_of_their_mean_size": 12.5}, "B2GP-PLYP-D3(BJ) against ωB97M-V": {"on_each_member's_sign": {"agree": 2, "disagree": 0}, "on_each_pair's_order": {"agree": 1, "disagree": 0}, "mean_difference": 0.18, "mean_absolute_difference_as_percent_of_the_mean_size": 9.4, "mean_absolute_difference_in_changes_between_members_as_percent_of_their_mean_size": 0.0}, "CCSD(T) against ωB97M-V": {"on_each_member's_sign": {"agree": 2, "disagree": 0}, "on_each_pair's_order": {"agree": 1, "disagree": 0}, "mean_difference": 0.06, "mean_absolute_difference_as_percent_of_the_mean_size": 3.1, "mean_absolute_difference_in_changes_between_members_as_percent_of_their_mean_size": 10.7}}}]}